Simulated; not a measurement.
{"material": "Si₀.₃₇₅Ge₀.₆₂₅/Ge₀.₈₇₅Sn₀.₁₂₅ on Ge(001)", "family": "junctions of silicon, germanium and tin", "design": {"substrate": "Ge", "face": "001", "first": "Si0.375Ge0.625", "second": "Ge0.875Sn0.125"}, "junction": "Si₀.₃₇₅Ge₀.₆₂₅/Ge₀.₈₇₅Sn₀.₁₂₅ on Ge(001)", "substrate": "Ge", "face": "001", "method": "VASP 6.6.1, with our DFT code for larger cells. Each layer is strained to the substrate's lattice and relaxed in r²SCAN+rVV10. Its band edges are HSE06's, plus the shift that spin–orbit coupling gives the valence edge in r²SCAN. A superlattice of the two, relaxed in r²SCAN, lines them up. An alloy's conduction edge is the centre of its lowest unfolded valley. An alloy's valence edge comes from the centre of its cell's three top levels, split again by the standard three-band formula, with its parents' calculated splitting under this strain and the cell's own strength of spin–orbit coupling. For both layers, our DFT code then relaxed the small cell and several random ones of 256 atoms in r²SCAN+rVV10, under the same strain, and calculated their levels in HSE06. The random cells' mean edges take the place of the small cell's. They are lined up with that cell by the mean potential at their atoms. The two programs' energies are matched at the small cell's highest filled and lowest empty levels, and our DFT code's unfolded weights are scaled to match VASP's in the small cell. The superlattice, the spin–orbit shift and the structures that are shown are the small cell's. In each random cell, the top levels that the strain leaves within 0.1 eV of the highest are averaged and split again, and a valley's centre leaves out levels over 1 eV above its median.", "check_against_measurements": {"summary": "Against 19 measured junctions on (001), the barrier for holes missed by 0.10 eV on average, which passed narrowly. Most were measured by only one laboratory each, 17 have pure silicon as one side, and only three differ in tin, by up to 10%. The four barriers for electrons all join silicon to alloys with at most 35% germanium, so those in germanium-rich or tin alloys are unchecked, as are junctions of germanium with its tin alloys, the (110) face and the gaps.", "properties": {"barrier for holes": {"bar": "met", "least_change_taken_as_resolved": "0.2 eV"}, "barrier for electrons": {"bar": "missed, with only four measured junctions against the six needed, though those were 0.05 eV off on average", "least_change_taken_as_resolved": "0.2 eV"}}}, "limits": "The atoms are at rest and the interfaces abrupt. Each layer is taken as coherent and uniform, whether or not it could be grown so. This method's gaps are mostly too small, by up to about 0.3 eV in cubic III–V compounds, 0.5 in cubic II–VI ones and 0.9 in ZnO, so it can close a narrow gap that is really open. The random cells' standard errors are only from the scatter between them, and their edges aren't known to have converged with their size. A widely spread valley's centre is only a rough stand-in for a band edge, since real states lie below it. It depends a little on how the two programs' energies are matched, and on how far up its levels are counted. Alloys of very unlike anions can have partly localised states above their valence edge. The check against measurements was made without the larger cells, so it doesn't test that step.", "definition": "A barrier is the step in energy that a carrier meets in passing from the first layer into the second, as the mean of the superlattice's two interfaces. For electrons it is the second layer's conduction edge less the first's, and for holes the first layer's valence edge less the second's.", "barriers_eV": {"HSE06": {"electrons": 0.169, "holes": -0.353}, "HSE06 with spin–orbit coupling": {"electrons": 0.169, "holes": -0.441}}, "alignment_as_calculated": "of type II, with electrons in the first layer and holes in the second, whose edges lie 0.29 eV apart, though its smaller barrier is near enough to zero for the method's error to change the type", "first_layer": {"material": "Si0.375Ge0.625", "cell": "one special quasirandom structure of 32 atoms, and 4 random cells of 256 for its edges", "unstrained_a_by_Vegards_law_A": 5.568, "mean_strain_in_plane_percent": 1.47, "strain_along_growth_axis_percent": -1.3, "mean_tensile_stress_in_plane_GPa": 2.4, "mean_bond_lengths_A": {"Ge–Ge": 2.454, "Si–Ge": 2.413, "Si–Si": 2.381}, "band_gap_eV": {"HSE06": 0.764, "HSE06 with spin–orbit coupling": 0.733}, "standard_errors_of_the_random_cells_mean_eV": {"valence_edge": 0.001, "conduction_edge": 0.001, "gap": 0.002}, "HSE06_valleys_above_conduction_edge_eV": {"Δ": [0.24, 0.24, 0.0], "X": [0.38, 0.38, 0.18], "L": [0.3, 0.3, 0.3, 0.3], "Γ": [0.98]}, "splitting_of_top_two_valence_bands_from_its_parents_under_this_strain_eV": 0.155, "small_cells_own_highest_level_above_the_valence_edge_eV": -0.005, "structure_before_relaxing": {"cell_A": [[7.99, 0.0, 0.0], [0.0, 7.99, 0.0], [0.0, 0.0, 10.984]], "symbols": ["Si", "Ge", "Ge", "Ge", "Ge", "Ge", "Si", "Ge", "Si", "Ge", "Si", "Ge", "Ge", "Ge", "Ge", "Ge", "Si", "Si", "Si", "Ge", "Ge", "Ge", "Ge", "Si", "Si", "Ge", "Ge", "Si", "Ge", "Si", "Ge", "Si"], "positions_A": [[0.0, 0.0, 0.686], [1.998, 0.0, 2.06], [1.998, 1.998, 3.432], [0.0, 1.998, 4.806], [0.0, 0.0, 6.179], [1.998, 0.0, 7.552], [1.998, 1.998, 8.925], [0.0, 1.998, 10.298], [0.0, 3.995, 0.686], [1.998, 3.995, 2.06], [1.998, 5.993, 3.432], [0.0, 5.993, 4.806], [0.0, 3.995, 6.179], [1.998, 3.995, 7.552], [1.998, 5.993, 8.925], [0.0, 5.993, 10.298], [3.995, 0.0, 0.686], [5.993, 0.0, 2.06], [5.993, 1.998, 3.432], [3.995, 1.998, 4.806], [3.995, 0.0, 6.179], [5.993, 0.0, 7.552], [5.993, 1.998, 8.925], [3.995, 1.998, 10.298], [3.995, 3.995, 0.686], [5.993, 3.995, 2.06], [5.993, 5.993, 3.432], [3.995, 5.993, 4.806], [3.995, 3.995, 6.179], [5.993, 3.995, 7.552], [5.993, 5.993, 8.925], [3.995, 5.993, 10.298]]}, "structure_after_relaxing": {"cell_A": [[7.99, 0.0, 0.0], [0.0, 7.99, 0.0], [0.0, 0.0, 10.991]], "symbols": ["Si", "Ge", "Ge", "Ge", "Ge", "Ge", "Si", "Ge", "Si", "Ge", "Si", "Ge", "Ge", "Ge", "Ge", "Ge", "Si", "Si", "Si", "Ge", "Ge", "Ge", "Ge", "Si", "Si", "Ge", "Ge", "Si", "Ge", "Si", "Ge", "Si"], "positions_A": [[-0.025, 0.001, 0.714], [2.009, -0.031, 2.034], [2.001, 2.001, 3.412], [-0.035, 1.997, 4.776], [0.004, 0.003, 6.19], [2.011, 0.027, 7.591], [2.029, 1.995, 8.975], [0.024, 1.998, 10.331], [0.003, 3.995, 0.7], [2.009, 4.027, 2.033], [2.027, 5.989, 3.433], [0.023, 5.992, 4.783], [-0.027, 3.991, 6.207], [2.012, 3.968, 7.59], [2.024, 5.996, 8.983], [-0.013, 5.992, 10.356], [4.021, 0.004, 0.665], [5.982, 0.026, 2.026], [5.989, 1.972, 3.383], [4.031, 1.997, 4.773], [3.991, -0.024, 6.152], [5.979, -0.008, 7.568], [5.961, 2.026, 8.946], [3.973, 1.999, 10.33], [3.991, 3.992, 0.651], [5.981, 3.968, 2.026], [5.963, 6.02, 3.405], [3.974, 5.992, 4.779], [4.023, 4.019, 6.168], [5.98, 4.003, 7.566], [5.964, 5.964, 8.953], [4.007, 5.992, 10.352]]}}, "second_layer": {"material": "Ge0.875Sn0.125", "cell": "one special quasirandom structure of 32 atoms, and 4 random cells of 256 for its edges", "unstrained_a_by_Vegards_law_A": 5.761, "mean_strain_in_plane_percent": -1.93, "strain_along_growth_axis_percent": 1.65, "mean_tensile_stress_in_plane_GPa": -2.8, "mean_bond_lengths_A": {"Ge–Ge": 2.447, "Ge–Sn": 2.571, "Sn–Sn": 2.697}, "band_gap_eV": {"HSE06": 0.58, "HSE06 with spin–orbit coupling": 0.461}, "standard_errors_of_the_random_cells_mean_eV": {"valence_edge": 0.002, "conduction_edge": 0.005, "gap": 0.006}, "HSE06_valleys_above_conduction_edge_eV": {"Γ": [0.0], "L": [0.01, 0.01, 0.01, 0.01], "Δ": [0.17, 0.17, 0.5], "X": [0.35, 0.35, 0.64]}, "splitting_of_top_two_valence_bands_from_its_parents_under_this_strain_eV": 0.136, "small_cells_own_highest_level_above_the_valence_edge_eV": 0.048, "structure_before_relaxing": {"cell_A": [[7.99, 0.0, 0.0], [0.0, 7.99, 0.0], [0.0, 0.0, 11.735]], "symbols": ["Ge", "Ge", "Ge", "Ge", "Ge", "Ge", "Ge", "Ge", "Ge", "Ge", "Ge", "Ge", "Ge", "Ge", "Ge", "Ge", "Ge", "Ge", "Ge", "Sn", "Ge", "Sn", "Ge", "Sn", "Ge", "Ge", "Ge", "Ge", "Ge", "Ge", "Sn", "Ge"], "positions_A": [[0.0, 0.0, 0.733], [1.998, 0.0, 2.2], [1.998, 1.998, 3.667], [0.0, 1.998, 5.134], [0.0, 0.0, 6.601], [1.998, 0.0, 8.068], [1.998, 1.998, 9.534], [0.0, 1.998, 11.001], [0.0, 3.995, 0.733], [1.998, 3.995, 2.2], [1.998, 5.993, 3.667], [0.0, 5.993, 5.134], [0.0, 3.995, 6.601], [1.998, 3.995, 8.068], [1.998, 5.993, 9.534], [0.0, 5.993, 11.001], [3.995, 0.0, 0.733], [5.993, 0.0, 2.2], [5.993, 1.998, 3.667], [3.995, 1.998, 5.134], [3.995, 0.0, 6.601], [5.993, 0.0, 8.068], [5.993, 1.998, 9.534], [3.995, 1.998, 11.001], [3.995, 3.995, 0.733], [5.993, 3.995, 2.2], [5.993, 5.993, 3.667], [3.995, 5.993, 5.134], [3.995, 3.995, 6.601], [5.993, 3.995, 8.068], [5.993, 5.993, 9.534], [3.995, 5.993, 11.001]]}, "structure_after_relaxing": {"cell_A": [[7.99, 0.0, 0.0], [0.0, 7.99, 0.0], [0.0, 0.0, 11.712]], "symbols": ["Ge", "Ge", "Ge", "Ge", "Ge", "Ge", "Ge", "Ge", "Ge", "Ge", "Ge", "Ge", "Ge", "Ge", "Ge", "Ge", "Ge", "Ge", "Ge", "Sn", "Ge", "Sn", "Ge", "Sn", "Ge", "Ge", "Ge", "Ge", "Ge", "Ge", "Sn", "Ge"], "positions_A": [[0.02, 0.006, 0.732], [1.967, -0.015, 2.223], [1.915, 2.012, 3.563], [0.033, 2.015, 5.069], [0.098, -0.003, 6.455], [1.953, -0.037, 8.044], [1.918, 1.993, 9.43], [0.024, 2.018, 10.984], [0.035, 3.998, 0.75], [1.966, 4.008, 2.219], [1.982, 5.972, 3.661], [0.018, 5.975, 5.095], [0.021, 4.0, 6.54], [1.968, 4.025, 8.056], [1.974, 5.991, 9.549], [0.099, 5.985, 11.084], [3.979, -0.062, 0.837], [6.026, -0.032, 2.197], [6.079, 1.995, 3.583], [3.969, 2.009, 5.083], [3.879, -0.085, 6.565], [6.019, 0.05, 7.967], [6.087, 2.092, 9.501], [3.985, 2.011, 10.991], [3.965, 4.057, 0.856], [6.026, 4.023, 2.197], [6.011, 5.99, 3.683], [3.978, 5.966, 5.108], [3.983, 4.06, 6.649], [6.031, 3.966, 7.98], [5.994, 5.922, 9.635], [3.88, 5.98, 11.099]]}}, "superlattice_before_relaxing": {"cell_A": [[7.99, 0.0, 0.0], [0.0, 7.99, 0.0], [0.0, 0.0, 34.054]], "symbols": ["Si", "Ge", "Ge", "Ge", "Ge", "Ge", "Si", "Ge", "Si", "Ge", "Si", "Ge", "Ge", "Ge", "Ge", "Ge", "Si", "Si", "Si", "Ge", "Ge", "Ge", "Ge", "Si", "Si", "Ge", "Ge", "Si", "Ge", "Si", "Ge", "Si", "Si", "Ge", "Ge", "Ge", "Si", "Ge", "Si", "Ge", "Si", "Si", "Si", "Ge", "Si", "Ge", "Ge", "Si", "Ge", "Ge", "Ge", "Ge", "Ge", "Ge", "Ge", "Ge", "Ge", "Ge", "Ge", "Ge", "Ge", "Ge", "Ge", "Ge", "Ge", "Ge", "Ge", "Sn", "Ge", "Sn", "Ge", "Sn", "Ge", "Ge", "Ge", "Ge", "Ge", "Ge", "Sn", "Ge", "Ge", "Ge", "Ge", "Ge", "Ge", "Ge", "Ge", "Ge", "Ge", "Ge", "Ge", "Sn", "Ge", "Ge", "Ge", "Ge"], "positions_A": [[7.965, 0.001, 0.714], [2.009, 7.959, 2.034], [2.001, 2.001, 3.412], [7.955, 1.997, 4.776], [0.004, 0.003, 6.19], [2.011, 0.027, 7.591], [2.029, 1.995, 8.975], [0.024, 1.998, 10.331], [0.003, 3.995, 0.7], [2.009, 4.027, 2.033], [2.027, 5.989, 3.433], [0.023, 5.992, 4.783], [7.963, 3.991, 6.207], [2.012, 3.968, 7.59], [2.024, 5.996, 8.983], [7.977, 5.992, 10.356], [4.021, 0.004, 0.665], [5.982, 0.026, 2.026], [5.989, 1.972, 3.383], [4.031, 1.997, 4.773], [3.991, 7.966, 6.152], [5.979, 7.982, 7.568], [5.961, 2.026, 8.946], [3.973, 1.999, 10.33], [3.991, 3.992, 0.651], [5.981, 3.968, 2.026], [5.963, 6.02, 3.405], [3.974, 5.992, 4.779], [4.023, 4.019, 6.168], [5.98, 4.003, 7.566], [5.964, 5.964, 8.953], [4.007, 5.992, 10.352], [7.965, 0.001, 11.704], [2.009, 7.959, 13.024], [2.001, 2.001, 14.403], [7.955, 1.997, 15.767], [0.003, 3.995, 11.69], [2.009, 4.027, 13.024], [2.027, 5.989, 14.424], [0.023, 5.992, 15.773], [4.021, 0.004, 11.656], [5.982, 0.026, 13.017], [5.989, 1.972, 14.374], [4.031, 1.997, 15.764], [3.991, 3.992, 11.642], [5.981, 3.968, 13.017], [5.963, 6.02, 14.396], [3.974, 5.992, 15.77], [0.02, 0.006, 17.219], [1.967, 7.975, 18.709], [1.915, 2.012, 20.05], [0.033, 2.015, 21.555], [0.098, 7.987, 22.941], [1.953, 7.953, 24.53], [1.918, 1.993, 25.916], [0.024, 2.018, 27.47], [0.035, 3.998, 17.236], [1.966, 4.008, 18.705], [1.982, 5.972, 20.148], [0.018, 5.975, 21.581], [0.021, 4.0, 23.026], [1.968, 4.025, 24.542], [1.974, 5.991, 26.035], [0.099, 5.985, 27.57], [3.979, 7.928, 17.323], [6.026, 7.958, 18.683], [6.079, 1.995, 20.069], [3.969, 2.009, 21.57], [3.879, 7.906, 23.051], [6.019, 0.05, 24.453], [6.087, 2.092, 25.987], [3.985, 2.011, 27.477], [3.965, 4.057, 17.342], [6.026, 4.023, 18.683], [6.011, 5.99, 20.169], [3.978, 5.966, 21.594], [3.983, 4.06, 23.135], [6.031, 3.966, 24.466], [5.994, 5.922, 26.122], [3.88, 5.98, 27.586], [0.02, 0.006, 28.93], [1.967, 7.975, 30.42], [1.915, 2.012, 31.761], [0.033, 2.015, 33.267], [0.035, 3.998, 28.948], [1.966, 4.008, 30.416], [1.982, 5.972, 31.859], [0.018, 5.975, 33.293], [3.979, 7.928, 29.034], [6.026, 7.958, 30.394], [6.079, 1.995, 31.781], [3.969, 2.009, 33.281], [3.965, 4.057, 29.054], [6.026, 4.023, 30.394], [6.011, 5.99, 31.88], [3.978, 5.966, 33.306]]}, "superlattice_after_relaxing": {"cell_A": [[7.99, 0.0, 0.0], [0.0, 7.99, 0.0], [0.0, 0.0, 34.054]], "symbols": ["Si", "Ge", "Ge", "Ge", "Ge", "Ge", "Si", "Ge", "Si", "Ge", "Si", "Ge", "Ge", "Ge", "Ge", "Ge", "Si", "Si", "Si", "Ge", "Ge", "Ge", "Ge", "Si", "Si", "Ge", "Ge", "Si", "Ge", "Si", "Ge", "Si", "Si", "Ge", "Ge", "Ge", "Si", "Ge", "Si", "Ge", "Si", "Si", "Si", "Ge", "Si", "Ge", "Ge", "Si", "Ge", "Ge", "Ge", "Ge", "Ge", "Ge", "Ge", "Ge", "Ge", "Ge", "Ge", "Ge", "Ge", "Ge", "Ge", "Ge", "Ge", "Ge", "Ge", "Sn", "Ge", "Sn", "Ge", "Sn", "Ge", "Ge", "Ge", "Ge", "Ge", "Ge", "Sn", "Ge", "Ge", "Ge", "Ge", "Ge", "Ge", "Ge", "Ge", "Ge", "Ge", "Ge", "Ge", "Sn", "Ge", "Ge", "Ge", "Ge"], "positions_A": [[7.954, -0.004, 0.656], [1.985, 7.941, 2.02], [1.999, 2.007, 3.377], [7.957, 1.999, 4.763], [0.009, 0.015, 6.206], [2.018, 0.033, 7.608], [2.034, 1.996, 8.999], [0.027, 1.999, 10.358], [-0.009, 4.003, 0.619], [1.984, 4.049, 2.001], [2.0, 5.986, 3.44], [0.031, 5.99, 4.827], [7.967, 3.979, 6.224], [2.017, 3.962, 7.606], [2.027, 5.994, 9.002], [7.979, 5.989, 10.384], [4.03, -0.094, 0.718], [6.004, -0.002, 2.03], [5.993, 1.975, 3.355], [4.03, 2.0, 4.752], [3.99, 7.968, 6.148], [5.978, 7.985, 7.579], [5.96, 2.026, 8.968], [3.975, 2.0, 10.355], [4.002, 4.094, 0.678], [6.004, 3.999, 2.017], [5.996, 6.019, 3.434], [3.972, 5.99, 4.769], [4.023, 4.017, 6.167], [5.978, 3.998, 7.579], [5.965, 5.962, 8.971], [4.008, 5.989, 10.378], [7.968, 0.002, 11.735], [2.017, 7.961, 13.056], [2.006, 1.989, 14.46], [7.953, 1.982, 15.83], [0.007, 3.992, 11.731], [2.017, 4.021, 13.073], [2.041, 5.996, 14.462], [0.014, 6.001, 15.771], [4.023, 0.007, 11.68], [5.979, 0.03, 13.044], [5.987, 1.962, 14.426], [4.036, 1.982, 15.84], [3.992, 3.987, 11.675], [5.978, 3.96, 13.056], [5.952, 6.024, 14.415], [3.987, 6.001, 15.828], [-0.005, -0.037, 17.235], [1.988, 7.961, 18.654], [1.919, 2.026, 19.969], [0.048, 2.019, 21.513], [0.104, 7.984, 22.902], [1.948, 7.953, 24.512], [1.915, 1.994, 25.901], [0.028, 2.023, 27.462], [-0.024, 4.024, 17.201], [1.986, 4.02, 18.586], [2.008, 5.957, 20.09], [0.028, 5.968, 21.529], [0.026, 4.001, 22.996], [1.964, 4.025, 24.526], [1.972, 5.99, 26.022], [0.103, 5.98, 27.565], [4.005, 7.955, 17.25], [6.008, 7.956, 18.682], [6.075, 1.995, 20.057], [3.952, 2.014, 21.536], [3.87, 7.911, 23.027], [6.02, 0.051, 24.427], [6.088, 2.095, 25.975], [3.979, 2.018, 27.47], [4.02, 4.023, 17.215], [6.006, 4.02, 18.673], [5.986, 5.985, 20.156], [3.969, 5.959, 21.586], [3.978, 4.053, 23.122], [6.034, 3.967, 24.445], [5.99, 5.921, 26.114], [3.87, 5.975, 27.587], [0.022, 0.009, 28.916], [1.959, 7.986, 30.422], [1.904, 1.981, 31.829], [-0.02, 1.989, 33.312], [0.051, 3.996, 28.959], [1.958, 4.005, 30.486], [1.97, 6.015, 31.899], [-0.019, 6.006, 33.329], [3.971, 7.932, 29.028], [6.028, 7.963, 30.373], [6.08, 1.997, 31.756], [4.01, 1.989, 33.303], [3.943, 4.054, 29.073], [6.028, 4.027, 30.379], [6.02, 5.998, 31.851], [4.013, 6.007, 33.293]]}, "run_times": ["r²SCAN+rVV10 relaxation of the 32-atom cell in our DFT code, 2 runs (32 atoms): 18 to 19 s each on 16 vCPUs (AMD EPYC, Intel Xeon).", "HSE06 levels of the 32-atom cell in our DFT code, 2 runs (32 atoms): 31 to 63 s each on 16 vCPUs (Intel Xeon).", "r²SCAN+rVV10 relaxation of a random cell of 256 atoms in our DFT code, 8 runs (256 atoms): 278 to 453 s each on 32 vCPUs (AMD EPYC, Intel Xeon).", "HSE06 levels of a random cell of 256 atoms in our DFT code, 4 runs (256 atoms): 26 to 30 s each on one H100.", "HSE06 levels of a random cell of 256 atoms in our DFT code, 4 runs (256 atoms): 26 to 32 s each on one H200."]}